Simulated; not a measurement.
{"formula": "Ni6Pt5", "space_group": "P1", "property": "Bader charges", "method": {"name": "r²SCAN, with Bader's analysis of the density", "program": "our DFT code", "known_error": "In our tests on over 100 crystals, our DFT code's and VASP's mean charges of an element differed by 0.01 e in the median, and by about 0.3 e at most, in perchlorates, where our DFT code's match a calculation with all the electrons."}, "notes": ["Sites are numbered by element in the order of the structure's list, and are given only where an element's atoms differ by 0.05 e or more.", "A Bader charge is not an oxidation state: in a salt it's usually smaller, and in an alloy it also counts how the atoms share the space.", "Our own script averages the atoms' charges, and gives any maximum of the density on a bond between two like atoms of a non-metal or metalloid to those atoms.", "Electrons between the atoms, as in an electride, count as an atom's unless the density has a maximum there.", "The values leave out spin–orbit coupling.", "The remaining notes are on the crystal's structure and ground state.", "r²SCAN can give a metal moments that are too large, or that the real one lacks, and can choose the wrong order."], "structure": {"cell": {"a": 4.531, "b": 5.943, "c": 5.954, "alpha": 107.84, "beta": 104.86, "gamma": 98.08}, "sites": [["Ni", "1a", 0, 0, 0], ["Ni", "1a", 0.0891, 0.8124, 0.3644], ["Ni", "1a", 0.1842, 0.6329, 0.7233], ["Ni", "1a", 0.2741, 0.4515, 0.0983], ["Ni", "1a", 0.3632, 0.2691, 0.4517], ["Ni", "1a", 0.6273, 0.7189, 0.5412], ["Pt", "1a", 0.4492, 0.0703, 0.8085], ["Pt", "1a", 0.5277, 0.8988, 0.1806], ["Pt", "1a", 0.7371, 0.552, 0.9091], ["Pt", "1a", 0.8248, 0.3742, 0.2829], ["Pt", "1a", 0.9204, 0.1826, 0.638]], "relaxed_in": "r²SCAN", "starting_structure": "a calculated one from the Alexandria database"}, "values": {"mean_charges_e": {"Ni": 0.35, "Pt": -0.42}, "charges_of_unlike_sites_e": {"Ni1": 0.36, "Ni2": 0.37, "Ni3": 0.38, "Ni4": 0.37, "Ni5": 0.33, "Ni6": 0.3, "Pt1": -0.39, "Pt2": -0.45, "Pt3": -0.44, "Pt4": -0.47, "Pt5": -0.36}, "mean_basin_volumes_Å3": {"Ni": 10.3, "Pt": 16.3}}, "ground_state": {"method": "r²SCAN", "program": "our DFT code", "energy_above_hull_meV_per_atom": 31, "magnetic_order": "ferromagnetic"}, "run_times": {"this_property": ["Our DFT code, r²SCAN single point with Bader charges (11 atoms, 693 k-points, spin-polarised): 6.7 min on 16 vCPUs (AMD EPYC)."]}}